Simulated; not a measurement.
{"step": "CH2CH(CH2)NH2* → CH2CH(CH2)NH* + H*", "face": "NiAl(100)", "about": "Part of a network of reactions for the thermal atomic layer deposition of NiAl on itself. The slab was cut from the crystal at rev-vdW-DF2's lattice (a = 2.881 Å), and is 8.6 Å thick, with its lowest 57% of atoms held and Al outermost. In rev-vdW-DF2 its surface energy is 26% above that of the lowest face that was tried, (110), at chemical potentials midway between those of the film's equilibria with its two neighbouring solids. In rev-vdW-DF2's tests of this slab with Cl, CO and an adatom, a finer k-mesh than the energies' moved an energy of adsorption by up to 0.02 eV (1.4%), a wider cell (where the site was the same) by 0.007 eV (0.4%), and more held layers by 0.03 eV (1.9%), where the percentages are of those energies' mean size.", "method": "Plane-wave PAW DFT in our DFT code. rev-vdW-DF2 made the structures and vibrations, from starts that learned potentials proposed, and r²SCAN+rVV10, optB88-vdW and RPBE are single points on those structures. optB88-vdW is close kin to rev-vdW-DF2, so their agreement shows little, and RPBE has no dispersion, so it binds large fragments too weakly. A star marks what is adsorbed. Each fragment is alone in its cell on a clean face, where a film that grows is crowded and rough. Energies are electronic, with no zero-point energy unless they say so. The slab is Al48Ni36, with its lowest 48 atoms held, in a cell of 1.00 nm² by 25 Å, with a dipole correction. Its k-mesh is 2×2 shifted for structures and 3×3 shifted for energies, which are extrapolated from a Gaussian smearing of 0.2 eV. Each energy had a search for lower electronic states. rev-vdW-DF2's also tested for a magnet, and the other methods have spin only where it found one. Wavenumbers are with the slab held still, so by the reduced mass the stretch of a bond to one of its atoms is too low, by up to about half where that atom is much the lighter. Reactants and products are each at their lowest found, and apart, from runs that aren't among those timed here. Atoms count as bonded within 1.22 times the sum of their covalent radii plus 0.1 Å, and hollows of different stacking aren't told apart.", "search": "The learned potential PET-MAD began 18 scans and 40 guesses with the bonds half made, and refined the lowest, which it also tried at 24 other places. Another learned potential climbed from 32 copies of the lowest tops. DFT tried 2 of the lowest paths, and a lower one may exist. Moves between sites and conformers are taken to be faster than the step. One calculator jumped between all these structures, which is the likely cause of any warning on its trajectory's energy.", "known_errors": ["Against 15 barriers of small molecules on Ru, Rh, Ir and NiAl, derived from measurements (three are those of functionals that match molecular beams, one of them RPBE), the mean absolute error was 0.41 eV (46% of the mean size) in rev-vdW-DF2, 0.50 (55%) in r²SCAN+rVV10, 0.35 (39%) in optB88-vdW and 0.16 (18%) in RPBE. On average rev-vdW-DF2 put the 7 from the gas 0.56 eV (77%) too low, the 5 splittings on the surface 0.29 eV (31%) too low and the 3 recombinations 0.28 eV (22%) too high. In rev-vdW-DF2, 29 differences between them of over 0.2 eV (0.87 on average) were 58% off, and 86% had the right sign. So rev-vdW-DF2 missed our pass mark (0.2 eV and 25%, with differences under 50% off and 85% right in sign). RPBE met it. Trends between faces are barely tested. No measured case had a halogen, a precursor or a large ligand, or was on Mo or a silicide.", "A random 162 steps were searched again on PET-MAD alone, about three times as hard and from another seed. In rev-vdW-DF2 its top was over 0.1 eV lower (about 14% of a typical barrier) in 24, and that much higher in 11. Only 10 of the lower ones were converged saddles that lead to the products, and those were at most 0.5 eV lower.", "As a test of the program alone, VASP made r²SCAN+rVV10 single points on the same structures for 1099 steps of smaller fragments without spin. Its barriers differed from our DFT code's by a mean 0.004 eV (0.6% of their mean size), and by at most 0.03."], "outcome": "The top is a saddle that was converged on DFT's forces, with a negative curvature along its mode. DFT relaxations from its two sides gave the structures before and after it. Those could stop at 0.05 eV/Å, so either may be a shelf and no true minimum.", "top_above_the_reactants_eV": {"rev-vdW-DF2": 1.23, "r²SCAN+rVV10": 1.42, "optB88-vdW": 1.2, "RPBE": 1.32, "range": "0.22 eV, 17% of their mean size (0.22 eV without RPBE)"}, "reaction_energy_eV": {"rev-vdW-DF2": -0.87, "r²SCAN+rVV10": -0.89, "optB88-vdW": -0.95, "RPBE": -0.75, "range": "0.20 eV, 23% of their mean size (0.08 eV without RPBE)", "signs": "agree"}, "rates": {"about": "By transition-state theory, at kT/h over the highest in free energy of the top and the two sides, with no tunnelling, diffusion or count of equivalent paths. Where two fragments meet, a constant is per site, and is to be multiplied by both coverages. The adsorbate's atoms vibrate harmonically on a rigid slab, with imaginary modes and those under 50 cm⁻¹ raised to that, which understates the entropy of what is loosely bound.", "°C": [200, 300, 400], "forward": {"rev-vdW-DF2_zero_point_change_to_the_top_eV": -0.23, "rev-vdW-DF2_prefactor_over_the_top_at_300_°C_per_s": "6.9e+12", "log10_rate_constant_per_s": {"rev-vdW-DF2": [2.1, 4.0, 5.4], "r²SCAN+rVV10": [0.1, 2.4, 4.0], "optB88-vdW": [2.4, 4.3, 5.6], "RPBE": [1.1, 3.2, 4.7], "range": [2.3, 1.9, 1.6], "range_without_RPBE": [2.3, 1.9, 1.6]}}, "backward": {"rev-vdW-DF2_zero_point_change_to_the_top_eV": -0.06, "rev-vdW-DF2_prefactor_over_the_top_at_300_°C_per_s": "1.1e+13", "log10_rate_constant_per_s": {"rev-vdW-DF2": [-8.7, -4.8, -2.1], "r²SCAN+rVV10": [-10.9, -6.7, -3.7], "optB88-vdW": [-9.3, -5.3, -2.6], "RPBE": [-8.4, -4.6, -1.9], "range": [2.5, 2.1, 1.8], "range_without_RPBE": [2.2, 1.9, 1.6]}}}, "in_rev-vdW-DF2": {"apart": {"CH2CH(CH2)NH2*": "C to 1 Al (×2); N to 1 Al", "CH2CH(CH2)NH*": "C to 1 Al (×2); N to 2 Al", "H*": "H to 1 Al"}, "along_the_path": {"before": {"eV_against_the_top_on_the_structures_mesh": -1.06, "parting_N9–H11_Å": 1.03, "bonded": "C to 1 Al (×2); N to 1 Al"}, "top": {"eV_against_the_top_on_the_structures_mesh": 0.0, "parting_N9–H11_Å": 1.57, "bonded": "C to 1 Al (×2); N to 1 Al; H to 1 Al"}, "after": {"eV_against_the_top_on_the_structures_mesh": -2.02, "parting_N9–H11_Å": 4.28, "bonded": "C to 1 Al (×2); N to 2 Al; H to 1 Al"}}, "at_the_top": {"bonds_to_the_slab_Å": {"C1–Al(s)": [2.01], "C6–Al(s)": [2.03], "N9–Al(s)": [1.93], "H11–Al(s)": [1.75]}, "own_bonds_Å": {"C1–C4": 1.53, "C4–C6": 1.55, "C4–N9": 1.5}, "bader_charge_e": -2.28, "bader_charges_e": {"C1": -0.63, "C4": 0.33, "C6": -0.65, "N9": -1.24}, "work_function_eV": {"clean": 4.22, "with_it": 4.01}, "largest_move_of_a_slab_atom_Å": 0.22, "wavenumbers_cm-1": "1181i 134 150 182 383 388 392 460 467 542 617 657 680 777 810 902 961 1006 1085 1106 1153 1190 1222 1247 1337 1362 1388 2865 2904 2912 2953 2955 3386", "structure_Å": "C1 0.00 0.00 2.08; H2 -0.70 0.71 2.55; H3 -0.27 -1.01 2.43; C4 1.43 0.35 2.48; H5 1.55 0.25 3.58; C6 1.72 1.83 2.12; H7 2.71 2.13 2.50; H8 0.98 2.43 2.69; N9 2.39 -0.64 1.89; H10 2.75 -1.26 2.62; H11 3.66 0.22 1.55; Al(s) -0.17 0.11 0.08; Al(s) 1.58 2.40 0.17; Al(s) 2.29 -1.38 0.11; Al(s) 4.07 0.94 0.00"}}, "run_times": ["a search for a fragment's poses with the learned potential PET-MAD (95 atoms): 517 s on 16 vCPUs (AMD EPYC).", "a search for a step's saddles with the learned potential PET-MAD (95 atoms): 1,328 s on 16 vCPUs (Intel Xeon).", "rev-vdW-DF2 search for a saddle and its ends in our DFT code, with the learned potential PET-MAD choosing the steps (95 atoms): 701 s on 16 vCPUs (Intel Xeon).", "rev-vdW-DF2 relaxation of a slab in our DFT code (84 atoms): 53 s on 16 vCPUs (Intel Xeon).", "rev-vdW-DF2 single point on a slab in our DFT code, with a search for lower electronic states, 3 runs (84 to 95 atoms): 25 to 516 s each on 16 vCPUs (AMD EPYC, Intel Xeon).", "r²SCAN+rVV10 single point on a slab in our DFT code, with a search for lower electronic states, 2 runs (84 to 95 atoms): 189 to 214 s each on 16 vCPUs (Intel Xeon).", "optB88-vdW single point on a slab in our DFT code, with a search for lower electronic states, 2 runs (84 to 95 atoms): 37 to 63 s each on 16 vCPUs (AMD EPYC, Intel Xeon).", "RPBE single point on a slab in our DFT code, with a search for lower electronic states, 2 runs (84 to 95 atoms): 58 to 84 s each on 16 vCPUs (Intel Xeon).", "searches for saddles and their ends with a learned potential, and not DFT (95 atoms): 7 s on one shared H100.", "rev-vdW-DF2 force constants of an adsorbate by finite differences in our DFT code, 2 runs (95 atoms): 518 to 543 s each on 16 vCPUs (Intel Xeon)."]}